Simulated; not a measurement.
{"formula": "Sr3Fe2WO9", "space_group": "C2/m", "property": "relaxed structure and formation energy", "method": {"name": "r²SCAN+U (U = 2.5 eV on Fe and 3 eV on W)", "program": "dft", "known_error": "On oxides and halides with a U in our tests, it missed measured formation enthalpies by 0.03 eV per atom and volumes by 1% on average. Its competing phases and elements may have used any of our builds. Put on one zero, their energies agreed within 0.13 meV per atom in nine of ten, but about one magnetic run in fifty ended in another state."}, "notes": ["A learned potential took the relaxation's first steps, and DFT finished it. No distortion of lower symmetry was looked for, except any that an order of spins or orbitals brings, so the crystal may be unstable against one.", "The values with spin–orbit coupling rest on a further run, with no atom moved and the spins started along c. All the others leave it out.", "The hull is built from a list of measured and predicted phases of these elements, in the same method. Most of those were relaxed by a learned potential and then loosely by DFT, which in a few left the potential's cell as it was.", "The energies of the metals with a U, and of O₂, F₂ and Cl₂, each have a shift that is fitted to measured formation enthalpies.", "A label such as Sr1 counts that element's sites, in the structure's order.", "The formation energy is relative to fcc Sr (ferromagnetic in r²SCAN, unlike the real metal; the moments lower that metal by about 8 meV per Sr atom), Fe's fitted energy, W's fitted energy and O₂'s fitted energy.", "Our list of phases has no other structure of this formula, so none was compared.", "Its gap is called direct or indirect in the zone of the magnetic cell, which is twice as large as the crystal's primitive cell and folds its bands.", "The formation energy isn't corrected for spin–orbit coupling.", "In our tests on oxides, the gap in r²SCAN with a U missed measured ones by 0.5 eV on average, and was about as often too wide as too narrow.", "r²SCAN+U can choose the wrong magnetic order, or give one to a crystal that really has none."], "values": {"formation_energy_eV_per_atom": -2.609, "energy_above_hull_meV_per_atom": 0, "band_gap_eV": 1.97, "gap_is_direct": true, "least_direct_gap_eV": 1.97, "density_g_per_cm3": 6.33, "volume_Å3_per_atom": 12.29, "magnetic_order": "antiferromagnetic", "kind_of_order_is_decided_in_this_method": true, "net_moment_μB_per_formula_unit": 0.0, "band_gap_with_spin_orbit_eV": 1.95, "dimensions_of_bonding": 3, "is_polar": false, "nearest_neighbours_Å": {"Fe–O": 1.91, "W–O": 1.91, "Sr–O": 2.55}, "neighbours": {"Sr1 and Sr2": "12 O at 2.55 to 3.10 Å [SrO₁₂ cuboctahedron]", "Fe1, Fe2 and Fe3": "6 O at 1.91 to 2.09 Å [FeO₆ octahedron, angles 87 to 93°]", "W": "6 O (3 at 1.91 and 3 at 1.92 Å) [WO₆ octahedron]", "O1, O2 and O3": "2 Fe at 1.91 to 2.03 Å (167 to 180° apart) and 4 Sr at 2.55 to 2.85 Å", "O4, O5 and O6": "1 W at 1.91 to 1.92 Å, 1 Fe at 2.06 to 2.09 Å (W–O–Fe 161 to 166°) and 4 Sr (2 at 2.60 to 2.70 and 2 at 3.06 to 3.10 Å)", "O7 and O8": "1 W at 1.91 to 1.92 Å, 1 Fe at 2.06 to 2.07 Å (W–O–Fe 162 to 176°) and 4 Sr at 2.70 to 3.00 Å"}, "shortest_distances_of_other_pairs_Å": {"Sr–Fe": 3.27, "Sr–W": 3.46, "Sr–Sr": 3.7, "Fe–Fe": 3.9, "Fe–W": 3.94}, "lowest_mixture_of_other_formulas": [{"formula": "Sr2Fe2O5", "space_group": "Ima2", "share_of_atoms": 0.6, "formation_energy_eV_per_atom": -2.415}, {"formula": "SrWO4", "space_group": "I4_1/a", "share_of_atoms": 0.4, "formation_energy_eV_per_atom": -2.828, "structure_is_from": "the Materials Project"}], "energy_above_that_mixture_meV_per_atom": -29}, "structure": {"cell": {"a": 17.591, "b": 7.945, "c": 5.555, "beta": 108.25}, "sites": [["Sr", "4g", 0, 0.233, 0], ["Sr", "8j", 0.159, 0.2408, 0.657], ["Fe", "2c", 0, 0, 0.5], ["Fe", "2d", 0, 0.5, 0.5], ["Fe", "4i", 0.1641, 0, 0.164], ["W", "4i", 0.3326, 0, 0.8348], ["O", "4h", 0, 0.2555, 0.5], ["O", "4i", 0.0778, 0, 0.3056], ["O", "4i", 0.0936, 0, 0.8237], ["O", "4i", 0.2419, 0, 0.5362], ["O", "4i", 0.2661, 0, 0.0486], ["O", "4i", 0.4014, 0, 0.6253], ["O", "4i", 0.4257, 0, 0.1282], ["O", "8j", 0.1694, 0.2585, 0.169]], "relaxed_in": "r²SCAN+U (U = 2.5 eV on Fe and 3 eV on W)", "before_relaxation": {"source": "a guess, made by putting other elements into another crystal's structure, and relaxing or resizing it with learned potentials", "space_group": "C2/m", "cell": {"a": 17.447, "b": 7.896, "c": 5.511, "beta": 108.23}, "sites": [["Sr", "4g", 0, 0.2328, 0], ["Sr", "8j", 0.1584, 0.2409, 0.6579], ["Fe", "2c", 0, 0, 0.5], ["Fe", "2d", 0, 0.5, 0.5], ["Fe", "4i", 0.1681, 0, 0.1665], ["W", "4i", 0.3323, 0, 0.8317], ["O", "4h", 0, 0.2557, 0.5], ["O", "4i", 0.0788, 0, 0.3061], ["O", "4i", 0.092, 0, 0.832], ["O", "4i", 0.2413, 0, 0.5225], ["O", "4i", 0.2597, 0, 0.0337], ["O", "4i", 0.4048, 0, 0.6334], ["O", "4i", 0.4226, 0, 0.1376], ["O", "8j", 0.1689, 0.2564, 0.1683]]}}, "notes_on_the_results": {"notes": ["Through its 12 O, Sr1 shares faces with 6 Sr, 6 Fe and 2 W, and corners with 12 Sr. Through its 12 O, Sr2 shares faces with 6 Sr, 5 Fe and 3 W, and corners with 12 Sr. Through its 6 O, Fe1 shares faces with 8 Sr, and corners with 6 Fe (Fe–O–Fe 167 to 180°). Through their 6 O, Fe2 and Fe3 each share faces with 8 Sr, and corners with 2 Fe (Fe–O–Fe 167 to 180°) and 4 W. Through its 6 O, W shares faces with 8 Sr, and corners with 6 Fe.", "Occupations of the d shells' natural orbitals, out of 1 for each spin, with U = 2.5 eV on Fe and 3 eV on W: Fe1, majority 1.00 × 3, 0.98 × 2 and minority 0.28 × 2, 0.10 × 3; Fe2, majority 1.00 × 3, 0.99, 0.98 and minority 0.29, 0.20, 0.13 × 2, 0.08; Fe3, majority 1.00 × 3, 0.99 × 2 and minority 0.28, 0.22, 0.12, 0.11, 0.10; W, majority 0.40 × 2, 0.35 × 3 and minority 0.40, 0.39, 0.35 × 3."]}, "run_times": {"relaxation_and_ground_state": ["The learned potential PET-OMat, first guess at the structure, which DFT may not use (30 atoms): 10 s on 4 vCPUs (AMD EPYC).", "r²SCAN+U single point, 26 runs (spin-polarised): from 9 s (30 atoms, 24 k-points) to 74 s (60 atoms, 60 k-points) on 16 vCPUs (AMD EPYC), summing to 11 min.", "r²SCAN+U relaxation, 3 runs (spin-polarised, 6 steps): from 28 s (30 atoms, 24 k-points) to 35 s (60 atoms, 12 k-points) on 16 vCPUs (AMD EPYC), summing to 95 s.", "r²SCAN+U single point (30 atoms, 48 k-points, light settings): 18 s on 16 vCPUs (AMD EPYC).", "r²SCAN+U single point with band energies, 3 runs (60 atoms, spin-polarised): from 38 s (8 k-points, bands at 12 k-points) to 2.1 min (60 k-points, bands at 57 k-points) on 16 vCPUs (AMD EPYC), summing to 4.6 min.", "r²SCAN+U+SOC single point with band energies (60 atoms, 8 k-points, bands at 12 k-points): 9.9 min on 32 vCPUs (AMD EPYC).", "Together these used 10 vCPU-hours."]}}